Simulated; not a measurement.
{"formula": "MnAu6Zn8", "space_group": "R-3", "property": "magnetic ground state among collinear orders", "method": {"name": "r²SCAN", "program": "dft", "known_error": "On metals of V to Ni other than oxides and halides in our tests, it told rightly whether a magnet has a net moment or is an antiferromagnet in 82 of 96, made strong magnets' net moments 14% too large on average, and gave moments to 13 of 22 that have no magnetic order. Its competing phases and elements may have used any of our builds. Put on one zero, their energies agreed within 0.13 meV per atom in nine of ten, but about one magnetic run in fifty ended in another state."}, "notes": ["The moments are spins alone, and a site's is that within a sphere whose radius is about 0.4 of its atom's shortest bond.", "The values with spin–orbit coupling rest on a further run, with no atom moved and the spins started along c. All the others leave it out.", "Plain r²SCAN's moments in the antiferromagnetic metals that we tested were about right where the measured ones are large, but 1 to 2 μB too high where those are about 2 μB or less. Plain r²SCAN also gives moments, small or large, to many metals that have no magnetic order."], "caution": "Some of these results are doubtful; see the notes after them.", "values": {"magnetic_order": "antiferromagnetic", "kind_of_order_is_decided_in_this_method": false, "net_moment_μB_per_formula_unit": 0.0, "site_moments_μB": {"Mn": [4.22, -4.22]}, "with_spin_orbit": {"sizes_of_spin_moments_μB": {"Mn": 4.21}}, "without_it_on_the_same_k_points": {"sizes_of_spin_moments_μB": {"Mn": 4.22}}, "list_of_orders": [{"order": "the ground state's order (spins opposed in all of the Mn–Mn pairs at 6.86 Å)", "energy_meV_per_magnetic_atom": -31}, {"order": "parallel spins", "energy_meV_per_magnetic_atom": 0}, {"order": "spins opposed in 1/3 of the Mn–Mn pairs at 6.86 Å", "energy_meV_per_magnetic_atom": 4.7}, {"order": "spins opposed in 2/3 of the Mn–Mn pairs at 6.86 Å", "energy_meV_per_magnetic_atom": 5.3}]}, "structure": {"cell": {"a": 7.515, "c": 15.956}, "sites": [["Mn", "3a", 0, 0, 0], ["Au", "18f", 0.0011, 0.3398, 0.0559], ["Zn", "6c", 0, 0, 0.3327], ["Zn", "18f", 0.0005, 0.6764, 0.118]], "relaxed_in": "r²SCAN", "starting_structure": "a calculated one from the Alexandria database"}, "ground_state": {"method": "r²SCAN", "program": "dft", "energy_above_hull_meV_per_atom": 21}, "notes_on_the_results": {"notes": ["By their coarse meshes of k-points, the list's energies can be several meV off.", "The magnetic order is undecided, since the lowest states are too close to rank with confidence. One of them has a net moment of 4.3 μB per formula unit, and the values are for another. Spins are opposed in all of the Mn–Mn pairs at 6.86 Å and in none at 7.52 Å. The spins form alternating (001) layers, 5.3 Å apart. With its spins parallel, the net moment is 4.32 μB per formula unit, which counts the spin outside the spheres too.", "This is the lowest state found from four collinear starts. The list's distances and energies, per Mn, are from rougher runs with fewer k-points, on the structure relaxed from parallel spins. With the two compared states relaxed and with the full k-points, this state lies 2.3 meV per Mn below parallel spins.", "The list's differences are far larger than the final runs', so its states probably have other fillings of the orbitals, and those differences aren't couplings of the spins."]}}